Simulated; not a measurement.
{"formula": "K3YOs2O9", "space_group": "P-3m1", "property": "Bader charges", "method": {"name": "r²SCAN, with Bader's analysis of the density", "program": "our DFT code", "known_error": "In our tests on over 100 crystals, our DFT code's and VASP's mean charges of an element differed by 0.01 e in the median, and by about 0.3 e at most, in perchlorates, where our DFT code's match a calculation with all the electrons."}, "notes": ["Sites are numbered by element in the order of the structure's list, and are given only where an element's atoms differ by 0.05 e or more.", "A Bader charge is not an oxidation state: in a salt it's usually smaller, and in an alloy it also counts how the atoms share the space.", "Our own script averages the atoms' charges, and gives any maximum of the density on a bond between two like atoms of a non-metal or metalloid to those atoms.", "Electrons between the atoms, as in an electride, count as an atom's unless the density has a maximum there.", "The values leave out spin–orbit coupling.", "The remaining notes are on the crystal's structure and ground state.", "Without a U, r²SCAN can turn an insulating oxide or halide with moments into a metal.", "r²SCAN can give a metal moments that are too large, or that the real one lacks, and can choose the wrong order."], "caution": "The crystal's structure or ground state is in some doubt; see the notes after the results.", "structure": {"cell": {"a": 5.669, "c": 7.033}, "sites": [["K", "1a", 0, 0, 0], ["K", "2d", "1/3", "2/3", 0.3356], ["Y", "1b", 0, 0, 0.5], ["Os", "2d", "1/3", "2/3", 0.8467], ["O", "3e", 0.5, 0, 0], ["O", "6i", 0.1789, 0.8211, 0.6918]], "relaxed_in": "r²SCAN", "starting_structure": "a calculated one from the Alexandria database"}, "values": {"mean_charges_e": {"K": 0.85, "Y": 2.22, "Os": 2.56, "O": -1.1}, "charges_of_unlike_sites_e": {"O1": -1.05, "O2": -1.12}, "mean_basin_volumes_Å3": {"K": 16.1, "Y": 12.0, "Os": 10.0, "O": 12.8}}, "ground_state": {"method": "r²SCAN", "program": "our DFT code", "energy_above_hull_meV_per_atom": 0, "magnetic_order": "antiferromagnetic", "kind_of_order_is_decided_in_this_method": false}, "notes_on_the_results": {"notes": ["The remaining notes are on the crystal's structure and ground state.", "The magnetic order is undecided, since the lowest states are too close to rank with confidence."]}, "run_times": {"this_property": ["Our DFT code, r²SCAN single point with Bader charges (30 atoms, 243 k-points, spin-polarised): 69 s on 16 vCPUs (Intel Xeon)."]}}